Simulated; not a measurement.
{"formula": "La6RuIr2Pd", "space_group": "R3", "property": "Mössbauer parameters", "of": {"nucleus": "193Ir"}, "method": {"name": "r²SCAN", "program": "dft", "known_error": "These runs use's own PAW data, which differ from the ground state's."}, "notes": ["Spin–orbit coupling is left out, which can move the gradients at and beside Ir. In our tests it moved some heavy elements' by next to nothing, and Bi's in Bi₂Se₃ by over half."], "values": {"sites": {"Ir1": {"isomer_shift_mm_per_s": 3.46, "quadrupole_splitting_mm_per_s": -2.03, "Vzz_1e21_V_per_m2": -13.2, "asymmetry": 0, "Vzz_axis": "along c (towards a neighbouring Pd)"}, "Ir2": {"isomer_shift_mm_per_s": 3.34, "quadrupole_splitting_mm_per_s": -1.86, "Vzz_1e21_V_per_m2": -12.0, "asymmetry": 0, "Vzz_axis": "along c (towards a neighbouring Ru)"}}, "mean_isomer_shift_mm_per_s": 3.4}, "structure": {"cell": {"a": 7.235, "c": 19.87}, "sites": [["La", "9b", -0.0014, 0.6537, 0], ["La", "9b", 0.0009, 0.3435, 0.1713], ["Ru", "3a", 0, 0, 0.5886], ["Ir", "3a", 0, 0, 0.2476], ["Ir", "3a", 0, 0, 0.752], ["Pd", "3a", 0, 0, 0.0884]], "relaxed_in": "r²SCAN", "starting_structure": "a calculated one from the Alexandria database"}, "ground_state": {"method": "r²SCAN", "program": "dft", "energy_above_hull_meV_per_atom": 39, "magnetic_order": "none"}, "notes_on_the_results": {"notes": ["The parameters are for atoms at rest. Velocities are for the γ ray of 73 keV. The splitting has the sign of eQVzz, for the ground level's tabulated quadrupole moment Q of +751 mb (Stone, IAEA, INDC(NDS)-0833, 2021). A site's number counts its element's sites in the structure's order.", "By Löwdin's projections in the DFT code, Ir1's d orbitals hold 8.14 electrons, and dxy + dx²−y² − (dxz + dyz)/2 − dz² is +0.02, with z along the axis of Vzz; Ir2's d orbitals hold 8.12 electrons, and dxy + dx²−y² − (dxz + dyz)/2 − dz² is +0.06, with z along the axis of Vzz. These counts move charge from anions to cations, so they compare only between sites with like neighbours, and to about 0.03 electron. A positive imbalance makes Vzz more positive, but uneven p orbitals, which aren't counted, often outweigh it.", "The isomer shift is against Ir metal, from the density at the nucleus by a straight line that is fitted to the measured shifts of 7 sites. So few sites make the known error itself unsure, and five of them are complex ions, which we calculated in salts of our own choice."]}, "run_times": {"this_property": ["r²SCAN single point with electric field gradients (10 atoms, 12×12×12 k-mesh): 7.6 min on 16 vCPUs (Intel Xeon).", "r²SCAN single point with electric field gradients on a coarser k-mesh as a check (10 atoms, 9×9×9 k-mesh): 4.6 min on 4 vCPUs (Intel Xeon).", "r²SCAN single point (10 atoms, 7×7×7 k-mesh): 23 s on 16 vCPUs (AMD EPYC).", "Together these used 2.4 vCPU-hours."]}}